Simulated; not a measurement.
{"formula": "Cu3SbSe3", "space_group": "Pnma", "property": "spin–orbit splittings at the band edges", "method": {"name": "r²SCAN with spin–orbit coupling", "program": "dft", "known_error": "In our tests on 11 semiconductors with no atom heavier than tellurium, r²SCAN's split-off energies were typically 5% under the measured ones (in Carrier and Wei, arXiv:cond-mat/0403409), while its gaps are usually too narrow, and its spin splittings have had only one test against measurement (Sakano et al., arXiv:1205.3005)."}, "notes": ["The bands, and so the gap, were made self-consistent with spin–orbit coupling, with no atom moved.", "The crystal has an inversion, which with time reversal keeps every level twofold, so no band's spins are split.", "Coordinates of k are in the reciprocal axes of the conventional cell.", "The remaining notes are on the crystal's structure and ground state.", "r²SCAN puts Cu's and Ag's filled d levels too high, so such a compound's gap is typically 0.6 to 1.1 eV too narrow, and can close."], "values": {"r²SCAN_gap_without_the_coupling_eV": 0.73, "r²SCAN_gap_with_the_coupling_eV": 0.7, "valence_top_at": "Γ", "conduction_bottom_at": "near k = (0, 0.5, 0.46)", "valence_spin_splitting_meV": 0, "valence_spin_splitting_coefficient_α_eV_Å": 0, "conduction_spin_splitting_meV": 0, "conduction_spin_splitting_coefficient_α_eV_Å": 0}, "measured": ["Measured: band gap 0.95 eV (powder, 295 K, optical absorption edge).", "Measured: optical gap 0.95 eV (roughly, from a Tauc plot for an indirect gap, at room temperature, by optical absorption, on a powder)."], "structure": {"cell": {"a": 8.017, "b": 10.604, "c": 6.829}, "sites": [["Cu", "4c", 0.209, 0.25, 0.0532], ["Cu", "8d", 0.1034, 0.0508, 0.2269], ["Sb", "4c", 0.2472, 0.25, 0.6165], ["Se", "4c", 0.0089, 0.25, 0.3555], ["Se", "8d", 0.1576, 0.0598, 0.8449]], "relaxed_in": "r²SCAN", "starting_structure": "a measured one from the Crystallography Open Database"}, "ground_state": {"method": "r²SCAN", "program": "dft", "energy_above_hull_meV_per_atom": 31, "magnetic_order": "none"}, "notes_on_the_results": {"notes": ["Without the coupling, neither edge is a threefold level that lies clear of the other bands, so no split-off energy is given."]}, "run_times": {"this_property": ["r²SCAN+SOC single point with band energies (28 atoms, 24 k-points, with a search for the band edges over many further k-points): 72 s on 16 vCPUs (AMD EPYC)."]}}